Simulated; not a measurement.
{"formula": "CoSc7I12", "space_group": "R-3", "property": "relaxed structure and formation energy", "method": {"name": "r²SCAN+rVV10", "program": "our DFT code"}, "notes": ["A learned potential took the relaxation's first steps, and DFT finished it. No distortion of lower symmetry was looked for, except any that an order of spins or orbitals brings, so the crystal may be unstable against one.", "The values with spin–orbit coupling rest on a further run, with no atom moved. All the others leave it out. In our tests on six compounds, our DFT code and VASP differed by 0.01 eV per atom on average in the coupling's effect on the formation energy.", "The hull is built from a list of measured and predicted phases of these elements, in the same method. Most of those were relaxed by a learned potential and then loosely by DFT, which in a few left the potential's cell as it was.", "In our tests the cohesive energies of 22 transition metals missed by 0.4 eV per atom on average, and a compound carries its elements' errors in proportion.", "A label such as Sc1 counts that element's sites, in the structure's order.", "Our list of phases has no other structure of this formula, so none was compared."], "caution": "Some of these results are doubtful; see the notes after them.", "structure": {"cell": {"a": 14.811, "c": 10.218}, "sites": [["Co", "3a", 0, 0, 0], ["Sc", "3b", 0, 0, 0.5], ["Sc", "18f", 0.0426, 0.1513, 0.8673], ["I", "18f", 0.0216, 0.5877, 0.6611], ["I", "18f", 0.0513, 0.1779, 0.3359]], "relaxed_in": "r²SCAN+rVV10", "before_relaxation": {"source": "a calculated one from the Materials Project", "space_group": "R-3", "cell": {"a": 15.05, "c": 10.358}, "sites": [["Co", "3a", 0, 0, 0], ["Sc", "3b", 0, 0, 0.5], ["Sc", "18f", 0.0418, 0.1494, 0.8692], ["I", "18f", 0.025, 0.5881, 0.6608], ["I", "18f", 0.0503, 0.1748, 0.3347]]}}, "values": {"formation_energy_eV_per_atom": -1.262, "energy_above_hull_meV_per_atom": 0, "cohesive_energy_eV_per_atom": 3.86, "band_gap_eV": 0.32, "gap_is_direct": false, "least_direct_gap_eV": 0.37, "density_g_per_cm3": 4.87, "volume_Å3_per_atom": 32.35, "magnetic_order": "none", "formation_energy_with_spin_orbit_eV_per_atom": -1.246, "band_gap_with_spin_orbit_eV": 0.32, "least_direct_gap_with_spin_orbit_eV": 0.37, "dimensions_of_bonding": 3, "is_polar": false, "nearest_neighbours_Å": {"Co–Sc": 2.42, "Sc–I": 2.89}, "neighbours": {"Co": "6 Sc at 2.42 Å [octahedron]", "Sc1": "6 I at 2.89 Å [ScI₆ octahedron]", "Sc2": "1 Co at 2.42 Å, 5 I at 2.93 to 3.35 Å and 4 Sc (2 at 3.37 and 2 at 3.47 Å)", "I1": "3 Sc (1 at 2.93, 1 at 2.98 and 1 at 3.35 Å, the nearest two 70° apart)", "I2": "3 Sc (1 at 2.89, 1 at 3.01 and 1 at 3.03 Å)"}, "lowest_mixture_of_other_formulas": [{"formula": "CoSc6I10", "space_group": "P-1", "share_of_atoms": 0.85, "formation_energy_eV_per_atom": -1.232, "structure_is_by_analogy": true}, {"formula": "Sc12I25", "space_group": "P-1", "share_of_atoms": 0.148, "formation_energy_eV_per_atom": -1.326, "structure_is_from": "the Materials Project"}, {"formula": "Sc", "share_of_atoms": 0.002}], "energy_above_that_mixture_meV_per_atom": -19}, "notes_on_the_results": {"notes": ["With a gap as narrow as this crystal's, r²SCAN+rVV10 can put the wrong valley lowest, as it does in Ge.", "Through its 6 I, Sc1 shares edges with 6 Sc. Through its 5 I, Sc2 shares edges with 2 Sc, and corners with 6 Sc (Sc–I–Sc 70 to 170°). That count leaves out Co.", "The formation energy is relative to ferromagnetic fcc Co (lower in r²SCAN+rVV10 than its usual form), hcp Sc (ferromagnetic in r²SCAN+rVV10, unlike the real metal; the moments lower that metal by about 40 meV per Sc atom) and solid I₂.", "The relaxed crystal is itself among the listed phases, one from the Materials Project, and the Materials Project or the COD lists a sample in its space group.", "No lower state came from starting with parallel or opposed spins.", "The band gap is indirect, from the zone-boundary point k = (0.5, 0.5, 0) to the zone-boundary point k = (0.5, 0, 0.5). The least direct gap lies at a point near k = (0.05, −0.01, 0.72). Here k is in the reciprocal axes of the conventional cell.", "Spin–orbit coupling changes the gap by at most a third, and on average narrows the direct gaps by under a third of the least one, so the bands are taken not to be inverted by it. Its band edges weren't searched for again with spin–orbit coupling, so its gap with that may be too wide.", "In r²SCAN+rVV10, a gap as narrow as this crystal's is often half the real one, or less."], "on_the_method": {"known_error": "On compounds with a large volume per atom in our tests, it missed measured formation enthalpies by 0.06 eV per atom and volumes by 1.7% on average. Its competing phases and elements may have used any of our builds. Put on one zero, their energies agreed within 0.13 meV per atom in nine of ten, but about one magnetic run in fifty ended in another state."}}, "run_times": {"relaxation_and_ground_state": ["Our DFT code, r²SCAN+rVV10 single point, 14 runs: from 9 s (20 atoms, 3×3×3 k-mesh, spin-polarised, light settings) to 83 s (40 atoms, 16 k-points, spin-polarised, light settings) on 16 vCPUs (AMD EPYC), summing to 6.9 min.", "Our DFT code, r²SCAN+rVV10 single point, 3 runs (20 atoms): from 15 s (3×3×3 k-mesh, light settings) to 23 s (32 k-points, light settings) on 4 vCPUs (AMD EPYC), summing to 58 s.", "Our DFT code, r²SCAN+rVV10 relaxation (20 atoms, 28 k-points, 6 steps): 22 s on 16 vCPUs (AMD EPYC).", "Our DFT code, r²SCAN+rVV10 single point with band energies, 3 runs (20 atoms, 54 k-points): from 18 s (bands at 19 k-points) to 28 s (bands at 55 k-points) on 16 vCPUs (AMD EPYC), summing to 67 s.", "Our DFT code, r²SCAN+rVV10+SOC single point with band energies (20 atoms, 3×3×3 k-mesh, bands at 10 k-points): 24 s on 16 vCPUs (AMD EPYC).", "Together these used 2.4 vCPU-hours."]}}